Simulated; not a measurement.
{"formula": "Sc7Pt2Te2", "space_group": "Imm2", "property": "magnetic ordering temperature, exchange couplings and magnons", "method": {"name": "r²SCAN linear response, with a classical Monte Carlo", "program": "The DFT code and UppASD 6.0.2"}, "notes": ["The spins are turned slightly, with all the electrons free to relax, and the energy is mapped on E = −Σ J e·e over pairs of unit vectors, so a positive J favours parallel spins.", "The model leaves out anisotropy, which can hold a collinear order against a small gain.", "The Curie–Weiss temperature is much rougher than an ordering temperature, and can have the wrong sign where couplings compete.", "A coupling's neighbours are the number of such pairs that an atom of its first site has, on average.", "An element's sites are numbered as they come in the structure.", "The values leave out spin–orbit coupling."], "caution": "Some of these results are doubtful; see the notes after them.", "values": {"curie_temperature_K": null, "mean_field_temperature_K": null, "curie_weiss_temperature_K": 12, "model_keeps_the_order": false, "magnon_bandwidth_meV": null, "mean_spins_with_what_they_induce_μB": {"Sc1": 0.24, "Sc2": 0.09, "Sc3": 0.09}, "chief_couplings": [{"pair": "Sc2–Sc3", "distance_Å": 3.29, "neighbours": 2, "J_meV": 0.41}, {"pair": "Sc2–Sc3", "distance_Å": 3.29, "neighbours": 1, "J_meV": -0.06}, {"pair": "Sc2–Sc3", "distance_Å": 5.01, "neighbours": 2, "J_meV": 0.09}, {"pair": "Sc1–Sc3", "distance_Å": 3.48, "neighbours": 4, "J_meV": 0.62}, {"pair": "Sc2–Sc2", "distance_Å": 3.78, "neighbours": 1, "J_meV": 0.18}, {"pair": "Sc2–Sc2", "distance_Å": 3.78, "neighbours": 2, "J_meV": 0.09}, {"pair": "Sc1–Sc1", "distance_Å": 3.79, "neighbours": 2, "J_meV": 1.33}, {"pair": "Sc1–Sc1", "distance_Å": 7.57, "neighbours": 2, "J_meV": -0.14}, {"pair": "Sc3–Sc3", "distance_Å": 3.79, "neighbours": 2, "J_meV": 0.06}, {"pair": "Sc1–Sc2", "distance_Å": 4.18, "neighbours": 2, "J_meV": 0.15}]}, "structure": {"cell": {"a": 3.786, "b": 14.483, "c": 9.014}, "sites": [["Sc", "2a", 0, 0, 0], ["Sc", "4d", 0, 0.1306, 0.4139], ["Sc", "4d", 0, 0.3144, 0.6281], ["Sc", "4d", 0, 0.3568, 0.2691], ["Pt", "4d", 0, 0.2363, 0.9332], ["Te", "2a", 0, 0, 0.6623], ["Te", "2b", 0, 0.5, 0.7603]], "relaxed_in": "r²SCAN", "starting_structure": "a calculated one, made by putting other elements into a structure from the Materials Project or the Crystallography Open Database and relaxing it with the learned potential PET-OMat"}, "ground_state": {"method": "r²SCAN", "program": "dft", "energy_above_hull_meV_per_atom": 3, "magnetic_order": "ferromagnetic", "kind_of_order_is_decided_in_this_method": false}, "notes_on_the_results": {"notes": ["No d or f shell in it has a moment of over 0.25 μB, so the model takes the atoms with the largest moments for its spins. Such moments needn't act as rigid spins, so its temperatures may be far off.", "In this calculation it is a metal.", "All of one atom's couplings add up to: Sc1 +4.90, Sc2 +1.95, Sc3 +2.78 meV. The model fades them out between 12 and 24 Å, and each sum is of the faded ones, though the chief couplings are given whole.", "Cooled in UppASD, the model ends in a spiral with a period of about 18 Å, 0.17 meV per spin below this order. That gain is 10.6% of the cooled state's energy. In that state the Sc2–Sc3 pairs at 3.29 Å that are parallel in this order have a mean cosine of +0.72, and the Sc2–Sc3 pairs at 5.01 Å that are parallel in this order have a mean cosine of +0.18.", "In a classical Monte Carlo (UppASD) the cooled state orders at 7.8 K, against 16 K in mean field. Since that state isn't the collinear order that was calculated, neither of its temperatures is given as a value. Couplings from small turns may not hold so far from the calculated order, so they suggest only that turning some spins would lower it. Moments this small change their size as they turn, which the model leaves out, so the temperatures may be wrong by a factor of two or more.", "The response is on a k-mesh of 540 points, with a smearing of 0.1 eV.", "A metal's distant couplings converge slowly. In our test on 142 metals of up to 16 atoms, by the force theorem, a k-mesh 1.5 times as fine, with the couplings faded out by 36 Å, changed the mean-field temperature by a median 1%. It changed those stiffnesses and magnon speeds that we would give as values by a median 3%, and one in ten by over 14%, and it reversed the order's stability against small turns in 9 of the metals.", "The remaining notes are on the crystal's structure and ground state.", "The magnetic order is undecided, since a rougher run with opposed spins, which are slight within the atomic spheres, ended near or below parallel spins and wasn't followed up. DFT often gives a metal weak moments that the real one lacks, so this one's may not be real."]}, "run_times": {"this_property": ["r²SCAN single point (11 atoms, 81 k-points, spin-polarised, light settings): 33 s on 4 vCPUs (AMD EPYC).", "r²SCAN single point with exchange couplings (11 atoms, 540 k-points, spin-polarised): 21 min on 60 vCPUs (Intel Xeon).", "UppASD, classical Heisenberg Monte Carlo temperature scan with the model's ground state (5 spins and 2,956 couplings per cell, supercells of some thousands of spins): 6.1 min on 2 vCPUs (AMD EPYC).", "Together these used 21 vCPU-hours."]}}